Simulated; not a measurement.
{"molecule": "Hf(NH2)2", "what": "The cross section and rate for the ionisation of diamidohafnium by electrons, with its polarisability, in the gas", "formula": "H4HfN2", "ligands": {"NH2": "amido"}, "about": "Each species is calculated as one molecule in vacuum, in its lowest form found. Molecules are chosen to fill series, and some have never been made.", "series": ["The ions of M(NH2)2, in the gas", "The ions of Hf(NH2)X, in the gas", "The ions of HfX2, in the gas", "The ions of HfCpₙ(NH2)2, in the gas", "The ions of HfCp₂₋ₙ(NH2)ₙ, in the gas", "The ions of HfF₂₋ₙ(NH2)ₙ, in the gas", "The ions of HfClₙ(NH2)2, in the gas", "The ions of HfCl₂₋ₙ(NH2)ₙ, in the gas", "The ions of Hf(NH2)ₙ, in the gas", "The ions of Hf(NH2)2(NMe2)ₙ, in the gas", "The ions of Hf(NH2)₂₋ₙ(NMe2)ₙ, in the gas"], "method": {"structure": "The lowest form found of the neutral, a singlet, from starts that the learned potential OrbMol-v2 proposed. It was relaxed in ωB97X-D3(BJ), in PySCF.", "cross_section": "The binary-encounter-Bethe (BEB) model of Kim and Rudd (Phys. Rev. A 50, 3954), a formula with no fitted constant, on the binding and kinetic energies of Hartree–Fock orbitals from PySCF 2.15.1. Those are in def2-TZVP. The level with the largest share (100%) of the orbital that ωB97X-D3(BJ)'s ion lacks is moved to ωB97M-V's vertical ionisation energy, as is any that lies above that, and the others keep Hartree–Fock's energies, which are often too deep. The rates depend strongly on those levels, so they're rougher than the peak. It's the total over all the ions that a collision gives, but leaves out excitation followed by autoionisation. Orbitals of like energies are listed together. Atoms beyond Ne have that basis uncontracted, and SBKJC core potentials, after Huo and Kim (Chem. Phys. Lett. 319, 576). Ionisation from those cores is left out.", "on_G₀W₀'s_levels": "The same sum, on ωB97X-D3(BJ)'s orbitals in that basis, with their binding energies from PySCF's G₀W₀ (density-fitted, by analytic continuation), and with no level moved. Each estimates a band of the photoelectron spectrum, without spin–orbit coupling, though beyond about 20 eV a real band often breaks up into satellites. Levels that DFT puts deeper than 40 eV only keep DFT's energies, and are marked so. A level's make-up is Löwdin's, in the free atoms' orbitals.", "dipole_and_polarisability": "ωB97M-V without its VV10 term, in PySCF, with all electrons in x2c-TZVPPall and diffuse functions. The polarisability is the electronic part alone, from the dipole in small static fields."}, "checks_against_measurements": ["On 1 measured peak cross section of a transition metal's compound, BEB on Hartree–Fock's levels is off by 0.30 Å² (2.0%), but that is too few to judge. BEB on G₀W₀'s levels is off by 9.7%.", "The rates, and the cross sections away from the peak, aren't checked.", "On 23 measured first photoelectron bands of transition metals' compounds (mostly closed shells), G₀W₀ is off by a mean of 0.25 eV (2.6%) and at most 0.7 eV, which passes the limit of 5% that was set beforehand. Their deeper levels aren't checked.", "On 16 measured polarisabilities (of hydrides, halides, three metallocenes and OsO4), ωB97M-V is off by a mean of 0.31 Å³ (3.6%), which passes the limit of 6% that was set beforehand, as do its trends. It had no case like this one, so this counts as unchecked."], "vertical_ionisation_energy_eV": {"ωB97M-V": 6.63, "PBE0-D3(BJ)": 6.4, "r²SCAN-D4": 6.26, "B2GP-PLYP-D3(BJ)": 6.5, "CCSD(T)": 6.69}, "Hartree–Fock_orbitals_[binding_eV,kinetic_eV,electrons]": [[6.2, 15.4, 2, "moved to the ionisation energy"], [10.7, 37.7, 2], [11.2, 36.8, 2], [14.1, 45.2, 2], [15.1, 40.6, 2], [17.4, 34.8, 4], [29.9, 50.4, 4], [45.0, 43.4, 6], [81.7, 33.2, 2], [422.6, 601.9, 4]], "BEB_cross_section_Å²": {"8 eV": 0.757, "10 eV": 1.77, "12 eV": 2.75, "15 eV": 4.2, "20 eV": 6.35, "30 eV": 8.91, "50 eV": 10.6, "70 eV": 10.7, "100 eV": 10.1, "200 eV": 7.85, "500 eV": 4.56, "1000 eV": 2.75}, "its_peak": {"eV": 63, "Å²": 10.8}, "BEB_rate_coefficient_for_Maxwellian_electrons_m³_per_s": {"kT = 2 eV": {"value": 1.9e-15, "with_the_methods'_highest_and_lowest_ionisation_energies": [1.8e-15, 2.5e-15]}, "kT = 3 eV": {"value": 8.1e-15, "with_the_methods'_highest_and_lowest_ionisation_energies": [7.8e-15, 9.8e-15]}, "kT = 5 eV": {"value": 3.1e-14, "with_the_methods'_highest_and_lowest_ionisation_energies": [3e-14, 3.5e-14]}, "kT = 10 eV": {"value": 1.1e-13, "with_the_methods'_highest_and_lowest_ionisation_energies": [1e-13, 1.1e-13]}}, "on_G₀W₀'s_levels": {"G₀W₀_levels_[binding_eV,kinetic_eV,electrons,make-up]": [[6.4, 17.0, 2, "63% Hf 6s, 30% Hf 5d"], [9.8, 38.7, 2, "93% N 2p"], [10.2, 37.7, 2, "79% N 2p, 20% Hf 5d"], [12.7, 46.5, 2, "71% N 2p"], [13.7, 41.3, 2, "71% N 2p"], [16.3, 35.5, 4, "64% N 2p, 31% H 1s"], [25.8, 51.1, 4, "60% N 2s, 29% H 1s"], [40.9, 43.4, 6, "98% Hf 5p", "DFT's"], [73.2, 33.7, 2, "98% Hf 5s", "DFT's"], [391.4, 601.4, 4, "100% N 1s", "DFT's"]], "BEB_cross_section_Å²": {"8 eV": 0.954, "10 eV": 2.01, "12 eV": 3.26, "15 eV": 4.98, "20 eV": 7.41, "30 eV": 10.2, "50 eV": 12.0, "70 eV": 12.1, "100 eV": 11.4, "200 eV": 8.75, "500 eV": 5.05, "1000 eV": 3.04}, "its_peak": {"eV": 61, "Å²": 12.1}, "BEB_rate_coefficient_for_Maxwellian_electrons_m³_per_s": {"kT = 2 eV": 2.3e-15, "kT = 3 eV": 9.7e-15, "kT = 5 eV": 3.6e-14, "kT = 10 eV": 1.2e-13}, "agreement": "Its first level, at 6.36 eV, is 4% below ωB97M-V's vertical ionisation energy. Its peak is 13% above that on Hartree–Fock's levels, and its rate at kT = 3 eV is 19% above theirs."}, "in_ωB97M-V": {"dipole_moment_D": 0.92, "mean_polarisability_Å³": 14.6}, "atoms_in_ωB97X-D3(BJ)_Å": "Hf 0.000 0.000 0.000; N 1.643 -0.253 1.122; H 2.526 -0.384 0.631; H 1.819 -0.283 2.115; N -1.926 0.280 0.482; H -2.585 0.400 -0.286; H -2.432 0.342 1.353", "run_times": ["ωB97X-D3(BJ) relaxations of a neutral species, with its vibrations, and its single points in four functionals and with spin–orbit coupling, and its ions at that structure, its Hartree–Fock orbitals and its dipole in small fields, in PySCF (7 atoms): 887 s on 4 vCPUs (AMD EPYC).", "a repeat of a neutral's Hartree–Fock orbitals, in PySCF (7 atoms): 12 s on 16 vCPUs (AMD EPYC).", "ωB97X-D3(BJ) single points of a neutral and its cation, with the neutral's Hartree–Fock orbitals and G0W0 levels, in PySCF (7 atoms): 15 s on 4 vCPUs (AMD EPYC)."]}